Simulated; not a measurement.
{"material": "amorphous In₆₆Al₂₀Zn₁₄ oxide", "family": "amorphous oxide semiconductors", "design": {"base": "In", "second": "Zn", "second_percent": 14, "third": "Al", "third_percent": 20, "fourth": null, "fourth_percent": 0}, "nominal_atomic_percent": {"Al": 8.23, "In": 27.16, "O": 58.85, "Zn": 5.76}, "method": "One cell of this glass, which learned potentials quenched from the melt and DFT then relaxed. One cell's values scatter about the glass's. Springs kept the hot anions from pairing. So fast a quench leaves more disorder than a real glass has, and the composition may really crystallise or unmix. VASP then calculated the cells in r²SCAN+rVV10 at one k-point, without spin. A cell counts as relaxed if no force is over 0.15 eV/Å. A learned potential proposes how the ions follow a strain or a field, and directions in which it slides are pinned. That can leave one cell's modulus a fifth too high. The moduli are Voigt's averages, an upper bound. Neighbours are counted within 1.32 times the cation's usual distance to its three nearest anions, and their means are over the cations. The mean bond length averages each kind of bond's median. The formation energy is from the elements' crystals and molecules, whose runs had their own cutoff and k-meshes, with no correction. The electrons' responses are plain r²SCAN's. ε∞ is from our DFT code, by perturbation theory on a 3×3×3 mesh, with the cells as VASP had relaxed them. The ions' part of κ is VASP's, with Born charges from a finite field at one k-point. The spectrum is VASP's, of independent electrons on a 3×3×3 mesh, with the empty bands raised by HSE06's shift. Tauc's line is fitted where α is 30,000 to 200,000 per cm, and no gap is given where it ends well below the cells' lowest transitions. The index is at 633 nm, from our DFT code's ε∞, with that spectrum's dispersion.", "check_against_measurements": {"summary": "Against measurements on dense films and bulk glasses of oxides and oxynitrides, this method's mean error, and its root-mean-square error in a change, were: density 1% low and 5% (45 cases); Young's modulus 18% low and 21% (29 cases); index 1% high and 3% (34 cases); dielectric constant κ 3% low and 37% (76 cases); Tauc gap 13% low and 23% (31 cases, and 1 with no value). Over amorphous materials of all sorts, they were 1% high and 2% for 50 bond lengths, and 1% high and 13% for 53 coordination numbers. No formation energy or thermal conductivity was compared. Those cases had ε∞ from VASP's finite field at one k-point, so the index and κ with our DFT code's ε∞ haven't been compared with measurements.", "properties": {"density": {"bar": "met", "least_change_taken_as_resolved": "12%"}, "Young's modulus": {"bar": "missed, with an error in a change of 21% (23% among films), against a bar of 11% and 64% for predicting no change", "least_change_taken_as_resolved": "26%"}, "refractive index": {"bar": "missed, with an error in a change of 4.1% among films, against a bar of 3.5% and 19% for predicting no change", "least_change_taken_as_resolved": "7%"}, "dielectric constant κ": {"bar": "missed, with an error in a change of 37% (45% among films), against a bar of 15% and 90% for predicting no change", "least_change_taken_as_resolved": "57%"}, "mean bond length": {"bar": "missed, with an error in a change of 2.7% among films, against a bar of 2% and 22% for predicting no change", "least_change_taken_as_resolved": "4%"}, "mean coordination number": {"bar": "missed, with an error in a change of 13% (15% among films), against a bar of 10% and 69% for predicting no change", "least_change_taken_as_resolved": "17%"}}}, "atoms_in_the_cell": {"Al": 9, "In": 27, "O": 60, "Zn": 6}, "density_g_per_cm3": 5.95, "youngs_modulus_gpa": 116.687, "mean_coordination": 5.19, "mean_bond_length_angstrom": 2.067, "formation_energy_ev_per_atom": -2.064, "static_dielectric_constant": 13.28, "refractive_index": 2.044, "bulk_modulus_gpa": 110.716, "shear_modulus_gpa": 44.055, "electronic_dielectric_constant": 3.989, "hse06_gap_between_levels_at_gamma_ev": 2.47, "failures": [], "structure_from_the_learned_potential": {"cubic_cell_side_angstrom": 10.949, "positions_angstrom": {"Al": [[2.575, 10.173, 6.622], [5.075, 7.259, 2.441], [0.397, 2.842, 8.683], [1.637, 10.789, 3.876], [0.302, 5.499, 4.676], [3.461, 2.2, 8.69], [2.444, 3.529, 0.067], [6.758, 5.372, 7.541], [6.834, 1.131, 2.258]], "In": [[5.641, 0.059, 7.652], [2.586, 3.014, 5.731], [4.514, 5.256, 9.764], [4.732, 5.544, 5.158], [5.404, 9.425, 10.87], [8.801, 3.421, 2.535], [2.404, 8.031, 3.923], [8.213, 2.413, 7.874], [7.375, 6.282, 10.939], [1.29, 2.797, 2.716], [10.529, 9.827, 7.615], [5.192, 3.864, 2.201], [5.704, 2.431, 5.15], [2.292, 7.26, 0.413], [10.521, 5.032, 10.874], [7.444, 9.037, 2.411], [10.087, 8.429, 10.544], [3.916, 0.888, 1.872], [4.879, 7.77, 8.107], [8.747, 0.586, 10.4], [7.496, 7.831, 5.655], [2.003, 6.903, 7.23], [10.664, 2.13, 5.515], [2.68, 9.922, 9.504], [9.708, 6.7, 2.45], [8.133, 10.82, 5.51], [10.008, 6.14, 7.919]], "O": [[7.05, 1.254, 9.303], [0.333, 7.816, 8.293], [9.875, 1.985, 9.161], [4.043, 2.753, 7.119], [7.103, 3.994, 8.627], [3.958, 0.536, 8.82], [5.657, 2.027, 1.168], [9.954, 10.466, 0.781], [1.287, 4.095, 4.356], [1.9, 2.513, 9.58], [5.976, 7.647, 0.975], [1.624, 1.393, 4.734], [6.946, 2.926, 3.364], [9.179, 6.507, 9.823], [9.165, 3.326, 6.26], [8.273, 6.114, 6.797], [0.457, 7.082, 3.812], [3.675, 5.908, 7.945], [5.467, 5.715, 3.173], [0.759, 3.596, 0.858], [0.4, 5.858, 6.354], [9.721, 0.605, 6.553], [1.452, 10.711, 7.914], [2.708, 5.282, 10.804], [1.472, 9.551, 5.363], [4.217, 3.189, 9.945], [5.846, 6.811, 6.468], [3.145, 9.934, 3.438], [8.366, 1.734, 1.334], [8.859, 5.048, 1.257], [10.257, 2.167, 3.384], [3.116, 8.724, 7.493], [4.072, 10.905, 6.082], [6.395, 4.386, 5.951], [1.225, 9.083, 10.809], [0.109, 10.07, 3.247], [5.965, 4.734, 0.378], [1.788, 0.803, 2.198], [0.986, 2.756, 7.044], [6.215, 6.353, 9.044], [8.563, 7.886, 3.814], [6.863, 1.358, 6.463], [9.319, 8.956, 6.081], [3.672, 10.439, 0.419], [5.963, 9.365, 8.88], [3.332, 7.298, 2.202], [6.5, 9.647, 5.98], [3.21, 3.036, 1.659], [0.25, 6.803, 0.857], [9.614, 5.079, 3.951], [2.965, 6.619, 5.29], [7.979, 0.017, 3.439], [6.737, 10.518, 1.145], [5.368, 0.825, 3.48], [3.772, 8.044, 10.057], [5.713, 8.467, 3.57], [9.243, 9.792, 9.217], [8.612, 7.875, 1.074], [0.01, 4.553, 8.954], [4.159, 3.583, 4.374]], "Zn": [[10.426, 8.76, 4.528], [9.683, 0.433, 2.499], [4.939, 10.079, 4.496], [6.168, 2.77, 10.279], [8.25, 4.667, 5.313], [0.897, 10.419, 1.182]]}}, "structure_relaxed_by_dft": {"cubic_cell_side_angstrom": 10.942, "positions_angstrom": {"Al": [[2.573, 10.181, 6.619], [5.069, 7.249, 2.438], [0.399, 2.833, 8.683], [1.635, 10.783, 3.877], [0.294, 5.494, 4.669], [3.453, 2.194, 8.706], [2.447, 3.521, 0.069], [6.76, 5.372, 7.536], [6.83, 1.128, 2.254]], "In": [[5.638, 0.082, 7.656], [2.597, 2.996, 5.742], [4.504, 5.267, 9.753], [4.728, 5.537, 5.156], [5.402, 9.414, 10.855], [8.8, 3.423, 2.518], [2.396, 8.027, 3.906], [8.207, 2.418, 7.867], [7.37, 6.277, 10.915], [1.293, 2.798, 2.72], [10.525, 9.834, 7.607], [5.184, 3.858, 2.193], [5.712, 2.427, 5.136], [2.284, 7.25, 0.407], [10.513, 5.023, 10.857], [7.438, 9.029, 2.406], [10.078, 8.423, 10.52], [3.907, 0.863, 1.886], [4.894, 7.778, 8.083], [8.738, 0.592, 10.4], [7.497, 7.825, 5.656], [2.01, 6.912, 7.224], [10.656, 2.15, 5.511], [2.674, 9.908, 9.502], [9.701, 6.698, 2.438], [8.127, 10.815, 5.5], [10.009, 6.134, 7.906]], "O": [[7.04, 1.252, 9.29], [0.34, 7.821, 8.299], [9.863, 1.994, 9.169], [4.046, 2.743, 7.14], [7.102, 3.999, 8.628], [3.958, 0.53, 8.839], [5.638, 2.016, 1.176], [9.951, 10.467, 0.782], [1.283, 4.087, 4.367], [1.888, 2.487, 9.595], [5.974, 7.639, 0.975], [1.623, 1.389, 4.736], [6.951, 2.921, 3.359], [9.168, 6.504, 9.8], [9.181, 3.36, 6.281], [8.271, 6.114, 6.79], [0.457, 7.071, 3.797], [3.681, 5.902, 7.92], [5.468, 5.707, 3.174], [0.75, 3.592, 0.863], [0.401, 5.885, 6.337], [9.718, 0.613, 6.538], [1.452, 10.714, 7.915], [2.691, 5.279, 10.789], [1.473, 9.543, 5.361], [4.194, 3.198, 9.963], [5.848, 6.805, 6.451], [3.153, 9.935, 3.437], [8.35, 1.741, 1.321], [8.846, 5.046, 1.241], [10.245, 2.167, 3.384], [3.126, 8.734, 7.487], [4.061, 10.933, 6.079], [6.392, 4.376, 5.949], [1.219, 9.07, 10.801], [0.119, 10.039, 3.237], [5.955, 4.738, 0.379], [1.777, 0.8, 2.204], [0.995, 2.741, 7.046], [6.216, 6.358, 9.03], [8.551, 7.869, 3.81], [6.874, 1.362, 6.452], [9.308, 8.947, 6.091], [3.659, 10.407, 0.432], [5.977, 9.368, 8.87], [3.325, 7.274, 2.198], [6.492, 9.64, 5.988], [3.201, 3.038, 1.668], [0.248, 6.787, 0.853], [9.606, 5.069, 3.937], [2.982, 6.642, 5.288], [7.976, 0.012, 3.427], [6.722, 10.513, 1.143], [5.374, 0.824, 3.493], [3.774, 8.019, 10.041], [5.703, 8.456, 3.57], [9.232, 9.803, 9.206], [8.609, 7.88, 1.063], [0.035, 4.552, 8.938], [4.15, 3.575, 4.376]], "Zn": [[10.418, 8.744, 4.538], [9.685, 0.439, 2.495], [4.945, 10.065, 4.517], [6.158, 2.763, 10.282], [8.241, 4.67, 5.303], [0.897, 10.383, 1.203]]}}, "run_times": ["r²SCAN response to a field in our DFT code, 4 runs (102 atoms): 26 to 33 s each on one H100."]}